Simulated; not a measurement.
{"formula": "LaAu", "space_group": "Pnma", "property": "formation and cohesive energy", "units": {"formation energy": "eV per atom", "cohesive energy": "eV per atom"}, "notes": ["These energies are for 0 K, without zero-point motion, and without spin–orbit coupling unless their method names it.", "The starting structure is a calculated one from the Materials Project, with 8 atoms in the primitive cell.", "A method without structure_from relaxed the crystal itself. Its time sums all of its runs on this crystal, with any search of magnetic orders. A method with structure_from starts from that ground state, whose runs its time leaves out, and so does one with relaxed_again_from, which then relaxes the crystal by its own method. Runs on elements and free atoms, which many crystals share, are mostly left out too. Machines differ, so like runs' times can differ severalfold. K-points are counted before symmetry."], "calculated": {"learned potentials": [{"method": "MACE-MPA-0 (a learned potential that was trained on PBE), at its own relaxed structure and not DFT's", "program": "UPET 0.3.1; MACE 0.3.16; ASE 3.30", "values": {"formation energy": -0.823}, "vCPU_hours": 0.38, "longest_run": "The learned potentials MACE-MPA-0, PET-MAD, PET-OMat and PET-OMATPES, relaxation in each (4 atoms): 41 s on 4 vCPUs (AMD EPYC)", "time_is_shared_with": ["PET-MAD", "PET-OMATPES", "PET-OMat"]}, {"method": "PET-MAD (a learned potential that was trained on r²SCAN), at its own relaxed structure and not DFT's", "program": "UPET 0.3.1; MACE 0.3.16; ASE 3.30", "values": {"formation energy": -0.879}, "vCPU_hours": 0.38, "longest_run": "The learned potentials MACE-MPA-0, PET-MAD, PET-OMat and PET-OMATPES, relaxation in each (4 atoms): 41 s on 4 vCPUs (AMD EPYC)", "time_is_shared_with": ["PET-OMATPES", "PET-OMat", "MACE-MPA-0"]}, {"method": "PET-OMat (a learned potential that was trained on PBE), at its own relaxed structure and not DFT's", "program": "UPET 0.3.1; MACE 0.3.16; ASE 3.30", "values": {"formation energy": -0.847}, "vCPU_hours": 0.38, "longest_run": "The learned potentials MACE-MPA-0, PET-MAD, PET-OMat and PET-OMATPES, relaxation in each (4 atoms): 41 s on 4 vCPUs (AMD EPYC)", "time_is_shared_with": ["PET-MAD", "PET-OMATPES", "MACE-MPA-0"]}, {"method": "PET-OMATPES (a learned potential that was trained on r²SCAN), at its own relaxed structure and not DFT's", "program": "UPET 0.3.1; MACE 0.3.16; ASE 3.30", "values": {"formation energy": -0.915}, "vCPU_hours": 0.38, "longest_run": "The learned potentials MACE-MPA-0, PET-MAD, PET-OMat and PET-OMATPES, relaxation in each (4 atoms): 41 s on 4 vCPUs (AMD EPYC)", "time_is_shared_with": ["PET-MAD", "PET-OMat", "MACE-MPA-0"]}], "the local density approximation": [{"method": "LDA", "program": "our DFT code", "notes": ["Its PAW files were made for PBE, and in tests two programs' LDA formation energies typically differed by 0.01 eV per atom, and by 0.02 in oxides."], "values": {"formation energy": -0.796}, "vCPU_hours": 0.47, "longest_run": "Our DFT code, LDA single point (8 atoms, 160 k-points, spin-polarised, light settings): 40 s on 4 vCPUs (Intel Xeon)"}], "GGAs": [{"method": "AM05", "program": "VASP 6.6.1", "values": {"formation energy": -0.769}}, {"method": "BLYP", "program": "our DFT code", "values": {"formation energy": -0.983}, "vCPU_hours": 0.55, "longest_run": "Our DFT code, BLYP single point (16 atoms, 105 k-points, spin-polarised, light settings): 46 s on 16 vCPUs (Intel Xeon)"}, {"method": "PBE", "program": "VASP 6.6.1", "values": {"formation energy": -0.833}}, {"method": "PBE", "program": "our DFT code", "values": {"formation energy": -0.83}, "vCPU_hours": 0.43, "longest_run": "Our DFT code, PBE relaxation (8 atoms, 180 k-points, 6 steps): 47 s on 4 vCPUs (Intel Xeon)"}, {"method": "PBEsol", "program": "our DFT code", "values": {"formation energy": -0.788}, "vCPU_hours": 0.46, "longest_run": "Our DFT code, PBEsol single point (8 atoms, 160 k-points, spin-polarised, light settings): 48 s on 4 vCPUs (Intel Xeon)"}, {"method": "PBEsol", "program": "VASP 6.6.1", "values": {"formation energy": -0.791}}, {"method": "revPBE", "program": "our DFT code", "values": {"formation energy": -0.835}, "vCPU_hours": 0.51, "longest_run": "Our DFT code, revPBE relaxation (8 atoms, 180 k-points, 7 steps): 46 s on 4 vCPUs (Intel Xeon)"}, {"method": "RPBE", "program": "our DFT code", "values": {"formation energy": -0.837}, "vCPU_hours": 0.63, "longest_run": "Our DFT code, RPBE single point (16 atoms, 105 k-points, spin-polarised, light settings): 56 s on 16 vCPUs (Intel Xeon)"}], "GGAs with dispersion forces": [{"method": "BEEF-vdW", "program": "VASP 6.6.1", "values": {"formation energy": -0.814}}, {"method": "optB86b-vdW", "program": "VASP 6.6.1", "values": {"formation energy": -0.835}}, {"method": "optB88-vdW", "program": "VASP 6.6.1", "values": {"formation energy": -0.895}}, {"method": "PBE+D3", "program": "our DFT code", "values": {"formation energy": -0.776}, "vCPU_hours": 0.48, "longest_run": "Our DFT code, PBE+D3 relaxation (8 atoms, 180 k-points, 6 steps): 52 s on 4 vCPUs (Intel Xeon)"}, {"method": "rev-vdW-DF2", "program": "VASP 6.6.1", "values": {"formation energy": -0.846}}, {"method": "revPBE+D3", "program": "our DFT code", "values": {"formation energy": -0.721}, "vCPU_hours": 0.55, "longest_run": "Our DFT code, revPBE+D3 single point (8 atoms, 160 k-points, spin-polarised, light settings): 48 s on 4 vCPUs (Intel Xeon)"}, {"method": "rVV10", "program": "VASP 6.6.1", "values": {"formation energy": -0.85}}, {"method": "vdW-DF-cx", "program": "VASP 6.6.1", "values": {"formation energy": -0.808}}, {"method": "vdW-DF2", "program": "VASP 6.6.1", "values": {"formation energy": -0.989}}, {"method": "vdW-DF3-opt2", "program": "VASP 6.6.1", "values": {"formation energy": -0.844}}, {"method": "BEEF-vdW, with its ensemble's spread", "program": "VASP 6.6.1", "relaxed_again_from": "r²SCAN", "uncertainty_of_the_calculation": {"formation energy": 0.15}, "values": {"formation energy": -0.814}}], "meta-GGAs": [{"method": "LAK", "program": "VASP 6.6.1", "values": {"formation energy": -0.857}, "notes_on_the_results": {"notes": ["Its formation energy is from double hcp La (space group P6_3/mmc, antiferromagnetic in LAK, unlike the real metal) and fcc Au (space group Fm-3m)."]}}, {"method": "MS2", "program": "VASP 6.6.1", "values": {"formation energy": -0.789}}, {"method": "revTPSS", "program": "VASP 6.6.1", "notes": ["In our tests this functional took one or more elements, which it isn't run on, to energies that seem too low by over 0.1 eV per atom. A compound could do the same."], "values": {"formation energy": -0.725}}, {"method": "r²SCAN", "program": "our DFT code", "values": {"formation energy": -0.895, "cohesive energy": 4.57}, "vCPU_hours": 0.61, "longest_run": "Our DFT code, r²SCAN single point (8 atoms, 144 k-points, spin-polarised, light settings): 41 s on 4 vCPUs (AMD EPYC)"}, {"method": "r²SCAN", "program": "VASP 6.6.1", "values": {"formation energy": -0.898, "cohesive energy": 4.56}}, {"method": "r²SCAN", "program": "ABINIT 10.8.3", "values": {"formation energy": -0.892}}, {"method": "r²SCAN+D3", "program": "our DFT code", "values": {"formation energy": -0.873}, "vCPU_hours": 1.0, "longest_run": "Our DFT code, r²SCAN+D3 single point (16 atoms, 105 k-points, spin-polarised, light settings): 82 s on 16 vCPUs (Intel Xeon)"}, {"method": "r²SCAN+D4", "program": "our DFT code", "values": {"formation energy": -0.881}, "vCPU_hours": 0.67, "longest_run": "Our DFT code, r²SCAN+D4 single point (8 atoms, 144 k-points, spin-polarised, light settings): 49 s on 4 vCPUs (Intel Xeon)"}, {"method": "r²SCAN+rVV10", "program": "our DFT code", "values": {"formation energy": -0.866, "cohesive energy": 4.89}, "vCPU_hours": 0.65, "longest_run": "Our DFT code, r²SCAN+rVV10 single point (8 atoms, 144 k-points, spin-polarised, light settings): 40 s on 4 vCPUs (Intel Xeon)"}, {"method": "SCAN", "program": "VASP 6.6.1", "values": {"formation energy": -1.059}}, {"method": "r²SCAN+rVV10, corrected for spin–orbit coupling", "program": "our DFT code", "structure_from": "r²SCAN+rVV10", "spin_orbit_shift_from": {"formation energy": "r²SCAN+rVV10+SOC in our DFT code", "cohesive energy": "r²SCAN+rVV10+SOC in our DFT code"}, "values": {"formation energy": -0.893}, "vCPU_hours": 0.61, "longest_run": "Our DFT code, r²SCAN+rVV10+SOC single point with density of states (8 atoms, 108 k-points, 864-point k-mesh for the density of states): 1.7 min on 16 vCPUs (AMD EPYC)"}, {"method": "r²SCAN, corrected for spin–orbit coupling", "program": "our DFT code", "structure_from": "r²SCAN", "spin_orbit_shift_from": {"formation energy": "r²SCAN+SOC in our DFT code", "cohesive energy": "r²SCAN+SOC in our DFT code"}, "values": {"formation energy": -0.923}, "vCPU_hours": 0.58, "longest_run": "Our DFT code, r²SCAN+SOC single point with density of states (8 atoms, 108 k-points, 864-point k-mesh for the density of states): 1.8 min on 16 vCPUs (AMD EPYC)"}], "hybrid functionals": [{"method": "B3LYP", "program": "our DFT code", "values": {"formation energy": -0.982}, "vCPU_hours": 5.6, "longest_run": "Our DFT code, B3LYP relaxation (8 atoms, 64 k-points, 8 steps): 19 min on 16 vCPUs (Intel Xeon)"}, {"method": "HSE06", "program": "our DFT code", "values": {"formation energy": -0.842}, "vCPU_hours": 2.8, "longest_run": "Our DFT code, HSE06 relaxation (8 atoms, 64 k-points, 8 steps): 8.0 min on 16 vCPUs (Intel Xeon)"}, {"method": "HSE06", "program": "VASP 6.6.1", "values": {"formation energy": -0.843}}, {"method": "HSE06+D3", "program": "our DFT code", "values": {"formation energy": -0.796}, "vCPU_hours": 2.0, "longest_run": "Our DFT code, HSE06+D3 relaxation (8 atoms, 64 k-points, 8 steps): 5.2 min on 16 vCPUs (AMD EPYC)"}, {"method": "HSEsol", "program": "our DFT code", "values": {"formation energy": -0.825}, "vCPU_hours": 2.0, "longest_run": "Our DFT code, HSEsol relaxation (8 atoms, 64 k-points, 8 steps): 5.3 min on 16 vCPUs (AMD EPYC)"}, {"method": "PBE0", "program": "our DFT code", "values": {"formation energy": -0.852}, "vCPU_hours": 2.0, "longest_run": "Our DFT code, PBE0 relaxation (8 atoms, 64 k-points, 6 steps): 5.3 min on 16 vCPUs (AMD EPYC)"}, {"method": "r²SCAN0", "program": "our DFT code", "values": {"formation energy": -0.921}, "vCPU_hours": 2.6, "longest_run": "Our DFT code, r²SCAN0 relaxation (8 atoms, 64 k-points, 9 steps): 7.7 min on 16 vCPUs (AMD EPYC)"}, {"method": "r²SCANh", "program": "our DFT code", "values": {"formation energy": -0.906}, "vCPU_hours": 1.9, "longest_run": "Our DFT code, r²SCANh relaxation (8 atoms, 64 k-points, 7 steps): 5.0 min on 16 vCPUs (AMD EPYC)"}, {"method": "HSE06, corrected for spin–orbit coupling", "program": "our DFT code", "structure_from": "HSE06", "spin_orbit_shift_from": {"formation energy": "r²SCAN+SOC in our DFT code"}, "values": {"formation energy": -0.868}, "vCPU_hours": 0.95, "longest_run": "Our DFT code, r²SCAN+SOC single point with density of states (8 atoms, 108 k-points, 864-point k-mesh for the density of states): 3.5 min on 16 vCPUs (Intel Xeon)"}], "the RPA": [{"method": "RPA", "program": "VASP 6.6.1", "structure_from": "r²SCAN", "uncertainty_of_the_calculation": {"formation energy": 0.03}, "notes": ["The RPA's orbitals, r²SCAN's and not PBEsol's, were chosen here partly because they matched measured energies and volumes slightly better, in tests that may have included this crystal."], "values": {"formation energy": -0.76}}]}, "without_a_value": [{"methods": ["r²SCAN-L in VASP"], "why": "Our set-up doesn't run it."}, {"methods": ["OFR2 in VASP"], "why": "Our set-up doesn't run it."}, {"methods": ["AFQMC on cohesion, on r²SCAN in our DFT code"], "why": "Our set-up doesn't run it: AFQMC isn't set up for La, for want of an atomic dataset with which its Hartree–Fock and RPA parts are known to be sound."}, {"methods": ["diffusion Monte Carlo on cohesion, on r²SCAN in our DFT code"], "why": "Our set-up doesn't run it: As it's set up here, diffusion Monte Carlo takes only an insulator without moments, and this crystal isn't one."}]}